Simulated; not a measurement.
{"step": "Rh(CH2CHCH2)(CO)2* → Rh(CH2CHCH)(CO)2* + H*", "covered_by": "Rh*, 32 in the cell, or 20.2 a nm²", "face": "MnP-type RhSi(011)", "about": "Part of a network of reactions for the thermal atomic layer deposition of RhSi on itself. The slab was cut from the crystal at rev-vdW-DF2's lattice (a = 5.570, b = 3.107, c = 6.393 Å), and is 7.0 Å thick, with its lowest 50% of atoms held and Si outermost. In rev-vdW-DF2 it had the lowest surface energy of 38 endings of 9 low-index faces that aren't polar, each in its smallest cell, at chemical potentials midway between those of the film's equilibria with its two neighbouring solids. In rev-vdW-DF2's tests of this slab with Cl, CO and an adatom, a finer k-mesh than the energies' moved an energy of adsorption by up to 0.02 eV (1.2%), and more held layers by 0.05 eV (3.8%), where the percentages are of those energies' mean size. The film is taken to be this form of the crystal, though it may grow in another, or be amorphous.", "method": "Plane-wave PAW DFT in our DFT code. rev-vdW-DF2 made the structures and vibrations, from starts that learned potentials proposed, and r²SCAN+rVV10, optB88-vdW and RPBE are single points on those structures. optB88-vdW is close kin to rev-vdW-DF2, so their agreement shows little. RPBE has no dispersion, so it binds large fragments too weakly, to the slab and to each other. A star marks what is adsorbed. Energies are electronic, with no zero-point energy unless they say so. PET-MAD ran with D3 dispersion. The slab is Rh48Si48, with its lowest 48 atoms held, in a cell of 1.58 nm² by 27.5 Å, with a dipole correction. Its k-mesh is 2×2 shifted for structures and 2×2 shifted for energies, which are extrapolated from a Gaussian smearing of 0.2 eV. Each energy had a search for lower electronic states. rev-vdW-DF2's also tested for a magnet, and the other methods have spin only where it found one. In a bond or a structure the slab's atoms are marked (s) and the layer's (l), and z is from the slab's highest atom under the layer alone. Atoms count as bonded within 1.22 times the sum of their covalent radii plus 0.1 Å, and hollows of different stacking aren't told apart. Wavenumbers are with the slab held still, so by the reduced mass the stretch of a bond to one of its atoms is too low, by up to about half where that atom is much the lighter. The layer is held still too, so the stretch of a heavy atom's bond to one of its light atoms can be several times too low. The layer serves as the surface. Its atoms stay near their places in the lowest arrangement found in which all touch the slab, and none of the slab's moves by over about 1.8 Å. Each energy is taken against that layer alone. Whatever the equation names is added to the whole layer. Whether such a layer would form, or last at a process's temperature, isn't tested here. Each reactant and product is at its lowest found, in a cell of its own with the whole layer.", "the_layer_alone_in_rev-vdW-DF2": {"copies_by_their_bonds": {"Rh to 4 Rh and 2 Si": 8, "Rh to 1 Rh and 2 Si": 8, "Rh to 1 Si": 8, "Rh to 1 Rh and 1 Si": 8}, "contacts_of_bonding_length_between_copies": {"Rh–Rh": 96}, "it_rebuilds_the_face": "It moves atoms of the slab by up to about 0.8 Å."}, "search": "The learned potential PET-MAD began 18 scans and 40 guesses with the bonds half made, and refined the lowest. DFT tried 2 of its lowest paths, and a lower one may exist. Moves between sites are taken to be faster than the step.", "known_errors": ["Against 15 barriers of small molecules on Ru, Rh, Ir and NiAl, derived from measurements (three are those of functionals that match molecular beams, one of them RPBE), the mean absolute error was 0.41 eV (46% of the mean size) in rev-vdW-DF2, 0.50 (55%) in r²SCAN+rVV10, 0.35 (39%) in optB88-vdW and 0.16 (18%) in RPBE. On average rev-vdW-DF2 put the 7 from the gas 0.56 eV (77%) too low, the 5 splittings on the surface 0.29 eV (31%) too low and the 3 recombinations 0.28 eV (22%) too high. In rev-vdW-DF2, 29 differences between them of over 0.2 eV (0.87 on average) were 58% off, and 86% had the right sign. So rev-vdW-DF2 missed our pass mark (0.2 eV and 25%, with differences under 50% off and 85% right in sign). RPBE met it. Trends between faces are barely tested. No measured case had a halogen, a precursor or a large ligand, or was on Mo or a silicide.", "In all 26 whole reactions that were checked against tabulated enthalpies (of metal halides, carbonyls and RuO₄), all four methods put the way from the gaseous precursor to the film too far uphill, by a mean 1.6 to 1.9 eV a molecule (47% to 57% of the mean size). Their spread doesn't show this error, and how it's shared among the steps is unknown.", "That check is of clean faces. Among spectators only two values were checked, water's binding among O on Ru and CO's barrier to burning among O on Rh (with 0.44 of a layer, against the measured 0.5), and the mean absolute error was 0.18 eV (20% of the mean size) in rev-vdW-DF2, 0.33 (37%) in r²SCAN+rVV10, 0.18 (21%) in optB88-vdW and 0.27 (30%) in RPBE. These are too few for a pass.", "A lower arrangement may exist. A fragment that is no step's reactant has seldom had such a start.", "Of 161 random states and tops on covered faces, a search twice as long from another seed found one lower by over 0.1 eV for 29 (18%), by 1.12 eV at most, and only a higher one for 25. It found one for 1 of the 2 that had none.", "In 14 random cases with no spin in the narrower cells, VASP's r²SCAN+rVV10 gave the saddles' heights over their two ends within 0.008 eV of this program's on average (1.0% of their mean size), and 0.04 eV at worst."], "outcome": "The top is a saddle that was converged on DFT's forces, with a negative curvature along its mode. DFT relaxations from its two sides gave the structures before and after it. Those could stop at 0.05 eV/Å, so either may be a shelf and no true minimum.", "top_above_the_reactants_eV": {"covered": {"rev-vdW-DF2": 0.9, "r²SCAN+rVV10": 0.94, "optB88-vdW": 0.99, "RPBE": 0.83, "range": "0.16 eV, 17% of their mean size (0.09 eV without RPBE)"}}, "top_above_the_free_molecule_eV": {"covered": {"rev-vdW-DF2": -3.68, "r²SCAN+rVV10": -4.3, "optB88-vdW": -3.49, "RPBE": -1.66, "range": "2.64 eV, 80% of their mean size (0.81 eV without RPBE)", "signs": "agree"}}, "rates": {"about": "By transition-state theory, at kT/h over the highest in free energy of the top and the two sides, with no tunnelling, diffusion or count of equivalent paths. Where two fragments meet, a constant is per site, and is to be multiplied by both coverages. The adsorbate's atoms vibrate harmonically on a rigid slab, with imaginary modes and those under 50 cm⁻¹ raised to that, which understates the entropy of what is loosely bound. They leave out the layer's own vibrations and the entropy of its arrangements. The products apart have no energy here, so no rise to them is counted.", "°C": [200, 300, 400], "forward": {"rev-vdW-DF2_zero_point_change_to_the_top_eV": -0.21, "rev-vdW-DF2_prefactor_over_the_top_at_300_°C_per_s": "2.9e+13", "log10_rate_constant_per_s": {"rev-vdW-DF2": [5.9, 7.3, 8.3], "r²SCAN+rVV10": [5.5, 7.0, 8.0], "optB88-vdW": [5.0, 6.6, 7.7], "RPBE": [6.7, 8.0, 8.9], "range": [1.7, 1.4, 1.2], "range_without_RPBE": [0.9, 0.7, 0.6]}}, "from_the_gas": {"about": "Of an ideal gas that is trapped at every collision, and then either leaves or takes this step, on 15 sites a nm².", "collisions_per_site_and_s_at_10_Pa": [5700.0, 5200.0, 4800.0], "log10_chance_per_collision": {"rev-vdW-DF2": [0.0, 0.0, 0.0], "r²SCAN+rVV10": [0.0, 0.0, 0.0], "optB88-vdW": [0.0, 0.0, 0.0], "RPBE": [0.0, 0.0, 0.0], "range": [0.0, 0.0, 0.0], "range_without_RPBE": [0.0, 0.0, 0.0]}}}, "in_rev-vdW-DF2": {"apart": {"Rh(CH2CHCH2)(CO)2*": "Rh to 4 Rh; C to 1 Rh (×2); C to 2 Rh; O to 1 Rh (×2)", "H*": "H to 3 Rh"}, "along_the_path": {"before": {"eV_against_the_top_on_the_structures_mesh": -0.28, "parting_C7–H8_Å": 1.16, "bonded": "Rh to 4 Rh; C to 1 Rh (×3); H to 1 Rh; C to 2 Rh; O to 1 Rh"}, "top": {"eV_against_the_top_on_the_structures_mesh": 0.0, "parting_C7–H8_Å": 1.62, "bonded": "Rh to 4 Rh; C to 1 Rh (×3); H to 1 Rh; C to 2 Rh; O to 1 Rh"}, "after": {"eV_against_the_top_on_the_structures_mesh": -0.45, "parting_C7–H8_Å": 2.94, "bonded": "Rh to 4 Rh; C to 1 Rh (×3); H to 2 Rh; C to 2 Rh; O to 1 Rh"}}, "at_the_top": {"bonds_to_the_slab_Å": {"Rh1–Rh(l)": [2.6, 2.69, 2.83, 2.93], "C2–Rh(l)": [2.05], "C7–Rh(l)": [2.02], "H8–Rh(l)": [1.62], "C10–Rh(l)": [1.97], "C12–Rh(l)": [1.99, 2.18], "O13–Rh(l)": [2.18]}, "own_bonds_Å": {"Rh1–C5": 2.19, "C2–C5": 1.47, "Rh1–C7": 2.17, "C5–C7": 1.42, "Rh1–C10": 2.07, "C10–O11": 1.18, "Rh1–C12": 2.0, "C12–O13": 1.24}, "bader_charge_e": -0.65, "bader_charges_e": {"Rh1": 0.36, "C2": -0.13, "C5": -0.07, "C7": -0.23, "C10": 0.81, "O11": -1.1, "C12": 0.59, "O13": -1.06}, "work_function_eV": {"the_layer_alone": 5.11, "with_it": 4.94}, "wavenumbers_cm-1": "726i 61 67 106 127 129 154 196 198 280 294 311 330 363 378 391 399 422 424 493 507 518 637 763 865 933 972 1044 1142 1213 1347 1361 1451 1796 1870 2796 2972 2989 3009"}}, "notes": ["The two faces' tops are bound in unlike ways, so their difference includes a change of path."], "doubts": ["Some of these results are doubtful; see the notes after them."], "notes_on_the_results": {"doubts": ["In rev-vdW-DF2 1 of 5 starts of Rh(CH2CHCH2)(CO)2* didn't stay as they were. The lowest of those moved an atom of the surface by 1.6 Å, 0.20 eV above the given state.", "On PET-MAD 15 of 112 starts of Rh(CH2CHCH2)(CO)2* broke up, so it may split as it lands. Its state is only the lowest that stayed whole."]}, "run_times": ["a search for a fragment's layers with the learned potential PET-MAD (132 atoms): 3,037 s on 16 vCPUs (AMD EPYC).", "anneals by molecular dynamics, and relaxations with a learned potential, and not DFT (128 atoms): 124 s on one shared H100.", "relaxations with a learned potential, and not DFT (128 atoms): 2 s on one shared H100.", "rev-vdW-DF2 relaxation of a slab in our DFT code, 5 runs (128 atoms): 249 to 654 s each on 16 vCPUs (AMD EPYC, Intel Xeon).", "rev-vdW-DF2 single point on a slab in our DFT code, with a search for lower electronic states, 4 runs (128 to 141 atoms): 83 to 743 s each on 16 vCPUs (AMD EPYC, Intel Xeon).", "a search for a fragment's poses with the learned potential PET-MAD (141 atoms): 2,339 s on 16 vCPUs (AMD EPYC).", "a search for a step's saddles with the learned potential PET-MAD (141 atoms): 1,564 s on 16 vCPUs (Intel Xeon).", "rev-vdW-DF2 search for a saddle and its ends in our DFT code, with the learned potential PET-MAD choosing the steps (141 atoms): 10,752 s on 16 vCPUs (Intel Xeon).", "r²SCAN+rVV10 single point on a slab in our DFT code, with a search for lower electronic states, 2 runs (128 to 141 atoms): 228 to 565 s each on 16 vCPUs (AMD EPYC, Intel Xeon).", "optB88-vdW single point on a slab in our DFT code, with a search for lower electronic states, 2 runs (128 to 141 atoms): 60 to 152 s each on 16 vCPUs (AMD EPYC, Intel Xeon).", "RPBE single point on a slab in our DFT code, with a search for lower electronic states, 2 runs (128 to 141 atoms): 65 to 68 s each on 16 vCPUs (Intel Xeon).", "rev-vdW-DF2 force constants of an adsorbate by finite differences in our DFT code, 3 runs (141 atoms): 1,198 to 1,744 s each on 16 vCPUs (Intel Xeon)."]}